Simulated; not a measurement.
{"formula": "BaMg3Rh", "space_group": "Pm-3m", "property": "optical response and colour of a metal", "method": {"name": "r²SCAN", "program": "dft", "known_error": "In our tests on 21 metals, its reflectance near 633 nm missed the measured one by 4 percentage points in the median, but by 19 to 28 in copper, TiN and AuAl₂, and in an earlier test by 38 in VN."}, "notes": ["The spectrum is that of independent particles, without local fields or spin–orbit coupling. The free electrons' damping isn't calculated, but taken as 0.1 eV. The transitions between bands are smeared by 0.1 eV, and their lifetimes, which would smooth peaks and dips, are left out.", "A reflectance is a flat surface's at normal incidence, and the colour is that of its mirror reflection in daylight. They and ε are means over polarisations. The film is free-standing and has that mean ε, and the sunlight is AM1.5G. The sphere is far smaller than the wavelength, and a value for a range is a mean over photon energy.", "The lowest plasmon is taken as the first energy at which ε₁ rises through zero with an ε₂ under 2, or under 5 if that zero is sharp. The strongest peak of energy loss can lie far higher. Over 8 eV ε₁ often grazes zero, so the plasmon can be many eV wide, and another zero could have counted. Its energy hasn't been tested against measurement."], "structure": {"cell": {"a": 5.13}, "sites": [["Ba", "1a", 0, 0, 0], ["Mg", "3c", 0, 0.5, 0.5], ["Rh", "1b", 0.5, 0.5, 0.5]], "relaxed_in": "r²SCAN", "starting_structure": "a calculated one from the Alexandria database"}, "values": {"unscreened_plasma_energy_of_free_electrons_eV": 4.07, "lowest_plasmon_eV": 9.46, "interband_onset_eV": null, "reflectance_percent": {"450 nm": 44, "550 nm": 45, "633 nm": 39, "650 nm": 39}, "permittivity_at_633_nm": {"ε1": 5.9, "ε2": 12}, "interband_ε2": {"0.5 eV": 7.4, "0.75 eV": 6.1, "1 eV": 4.8, "1.25 eV": 4.4, "1.5 eV": 8.5, "2 eV": 12, "3 eV": 10, "5 eV": 3.6}, "colour_CIELAB": {"L*": 72, "a*": -3, "b*": 0, "C*": 3}, "sunlight_absorbed_by_an_opaque_piece_percent": 54, "daylight_through_a_10_nm_film_percent": 32, "absorption_of_a_small_sphere_in_water_um2_per_um3": {"400 to 700 nm": 19, "700 to 1350 nm": 12}, "mean_interband_ε2_from_800_to_2500_nm": 5.9}, "ground_state": {"method": "r²SCAN", "program": "dft", "energy_above_hull_meV_per_atom": 10, "magnetic_order": "none"}, "notes_on_the_results": {"notes": ["The mean ε₁ first rises through zero at 1.21 eV, but with an ε₂ of 5.2 that is too damped to count as a plasmon. The lowest zero that is sharp, or has little loss, is the plasmon at 9.46 eV.", "Up to 8 eV, the mean ε₂ of the transitions between bands has a local peak of 14 at 2.2 eV. It is already over 1 at 0.3 eV, the lowest energy that is looked at, so no onset is given. A clear window, in which it stays under 1 just above the plasmon, is looked for only where the plasmon lies under 5 eV.", "Between 0.5 and 5 eV, a small sphere of it in water absorbs with its most prominent peak at 1.12 eV, where its cross-section for each volume is 21 μm² per μm³ and ε is −2.7 + 5.6i. By 5 eV that cross-section has risen further, to 110. The sphere's plasmon needs ε₁ near −3.5 and a small ε₂."]}, "run_times": {"this_property": ["r²SCAN single point with independent-particle optics (5 atoms, 500 k-points, 77 bands, k·p interpolation between the k-points): 29 s on 4 vCPUs (AMD EPYC)."]}}